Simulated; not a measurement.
{"formula": "Zr2TiNbO", "space_group": "P4/mmm", "property": "orbital make-up of the electronic states", "method": {"name": "r²SCAN, with Löwdin's projections of the states", "program": "our DFT code", "known_error": "In our tests on 61 crystals, our DFT code and VASP agreed within 0.05 eV on a centre and 1 point on a share nine times in ten, but another choice of orbitals often changes a share by 10 to 60% of itself, and typically moves a centre by 0.1 eV, or by 0.3 for an early metal's d and 0.7 for a metal's p."}, "notes": ["Our DFT code projects the states on free atoms' orbitals, made orthogonal by Löwdin's method, and our own script averages over energy, so counts and shares are approximate.", "A shell's centre is the mean energy of the middle 80% of its filled states, over all its element's atoms, and its marks are the means around their 10% and 90% points. Its count includes its share of the bonds, so a formally empty shell has one too.", "What a shell has below the lowest energy that is counted, as in the 2s bands of N, O and F, is left out, so its count can be short.", "Energies are from the Fermi level, and states are counted down to −12 eV. A shell may have gaps between its marks, so its centre is a mean and needn't be a level. Weight in a distant band can pull a mark far out, and the centre too.", "Densities of states are of both spins, and are converged to about 5%, except beside narrow peaks and in dips. Those at the Fermi level are averaged over about 0.1 eV, so beside a steep edge they take in its tail.", "The rest of the states lies in shells that aren't named, such as most elements' outer s, or in no orbital, as between the atoms. Most metals' empty p shells aren't projected on, so their neighbours' counts and shares take in part of that weight."], "caution": "The crystal's structure or ground state is in some doubt; see the notes after the results.", "values": {"filled_shells": {"Zr 4d": {"electrons_per_atom": 3.0, "centre_eV": -1.75, "lower_mark_eV": -5.1, "upper_mark_eV": -0.4}, "Ti 3d": {"electrons_per_atom": 2.7, "centre_eV": -1.78, "lower_mark_eV": -6.4, "upper_mark_eV": -0.3}, "Nb 4d": {"electrons_per_atom": 4.3, "centre_eV": -1.4, "lower_mark_eV": -2.6, "upper_mark_eV": -0.3}, "O 2p": {"electrons_per_atom": 4.8, "centre_eV": -7.39, "lower_mark_eV": -8.2, "upper_mark_eV": -6.4}}, "states_at_the_fermi_level_per_eV_per_atom": 0.75, "mean_states_per_eV_per_atom_in_ranges_from_the_fermi_level": {"−1.5 to 0 eV": 0.92, "−0.3 to 0 eV": 0.81, "0 to 0.3 eV": 0.81, "0 to 1.5 eV": 0.86}, "shares_at_the_fermi_level_percent": {"Zr 4d": 33, "Ti 3d": 26, "Nb 4d": 26, "O 2p": 1, "the rest": 14}, "states_at_the_fermi_level_per_eV_per_atom_of_its_element": {"Zr 4d": 0.62, "Ti 3d": 0.97, "Nb 4d": 0.97, "O 2p": 0.021}}, "structure": {"cell": {"a": 4.595, "c": 3.974}, "sites": [["Zr", "2e", 0, 0.5, 0.5], ["Ti", "1a", 0, 0, 0], ["Nb", "1c", 0.5, 0.5, 0], ["O", "1b", 0, 0, 0.5]], "relaxed_in": "r²SCAN", "starting_structure": "a calculated one from the Alexandria database"}, "ground_state": {"method": "r²SCAN", "program": "our DFT code", "energy_above_hull_meV_per_atom": 79, "magnetic_order": "ferrimagnetic"}, "notes_on_the_results": {"notes": ["Within 1.5 eV of the Fermi level the density of states, per eV and atom and averaged over about 0.1 eV, is highest (1.12) at the lower end of that range. Within 1.5 eV of the Fermi level it is lowest (0.60) at +0.65 eV.", "The remaining notes are on the crystal's structure and ground state.", "DFT often gives a metal weak moments that the real one lacks, so this one's may not be real."]}, "run_times": {"this_property": ["Our DFT code, r²SCAN single point with density of states (5 atoms, 576 k-points, 3,332-point k-mesh for the density of states, spin-polarised): 20 s on 16 vCPUs (AMD EPYC)."]}}